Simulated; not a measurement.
{"formula": "AgNi2F6", "space_group": "P4_2/mnm", "property": "Bader charges", "method": {"name": "r²SCAN+U (U = 2.4 eV on Ni), with Bader's analysis of the density", "program": "our DFT code", "known_error": "In our tests on over 100 crystals, our DFT code's and VASP's mean charges of an element differed by 0.01 e in the median, and by about 0.3 e at most, in perchlorates, where our DFT code's match a calculation with all the electrons."}, "notes": ["A Bader charge is not an oxidation state: in a salt it's usually smaller, and in an alloy it also counts how the atoms share the space.", "Our own script averages the atoms' charges, and gives any maximum of the density on a bond between two like atoms of a non-metal or metalloid to those atoms.", "The remaining notes are on the crystal's structure and ground state.", "r²SCAN+U can choose the wrong magnetic order, or give one to a crystal that really has none."], "caution": "The crystal's structure or ground state is in some doubt; see the notes after the results.", "structure": {"cell": {"a": 4.727, "c": 9.803}, "sites": [["Ag", "2a", 0, 0, 0], ["Ni", "4e", 0, 0, 0.3311], ["F", "4f", 0.3137, 0.3137, 0], ["F", "8j", 0.2942, 0.2942, 0.3168]], "relaxed_in": "r²SCAN+U (U = 2.4 eV on Ni)", "starting_structure": "a calculated one from the Alexandria database"}, "values": {"mean_charges_e": {"Ag": 1.28, "Ni": 1.52, "F": -0.72}, "mean_basin_volumes_Å3": {"Ag": 14.8, "Ni": 8.9, "F": 12.8}}, "ground_state": {"method": "r²SCAN+U", "program": "our DFT code", "energy_above_hull_meV_per_atom": 43, "magnetic_order": "antiferromagnetic"}, "notes_on_the_results": {"notes": ["The remaining notes are on the crystal's structure and ground state.", "The crystal has moments on Ag, which has no U, and in our tests on such compounds the gap in r²SCAN+U was typically a third of HSE06's."]}, "run_times": {"this_property": ["Our DFT code, r²SCAN+U single point with Bader charges (18 atoms, 192 k-points, spin-polarised): 31 s on 16 vCPUs (AMD EPYC)."]}}